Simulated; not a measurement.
{"formula": "CaAgP", "space_group": "P2_1/m", "property": "elastic stiffness", "method": {"name": "r²SCAN, from the stresses under strains of about 1% with the atoms relaxed, at 0 K", "program": "dft", "known_error": "In our tests of r²SCAN on semiconductors and insulators without moments, the bulk modulus was typically 6% from the measured one (167 crystals), and the shear modulus 4%, mostly too high (57). The strained cells have tetrahedra with Blöchl's correction."}, "notes": ["The constants are the independent ones, in Voigt's notation, with x along a and y in the plane of a and b.", "The first three moduli are a polycrystal's, as Hill's means of Reuss's and Voigt's bounds, and they give the sound speeds and the Debye temperature. The hydrostatic bulk modulus is a single crystal's, in the limit of zero pressure. The minimum conductivity is Cahill's estimate of what vibrations alone would carry in the same solid fully disordered, at high temperature, and isn't the crystal's.", "An elastically stable crystal can still have unstable vibrations."], "caution": "The crystal's structure or ground state is in some doubt; see the notes after the results.", "values": {"bulk_modulus_GPa": 73.1, "shear_modulus_GPa": 44.8, "young_modulus_GPa": 112, "poisson_ratio": 0.25, "elastically_stable": true, "elastic_constants_GPa": {"C11": 128, "C12": 43.5, "C13": 42.6, "C22": 138, "C23": 47.6, "C33": 125, "C44": 50.2, "C55": 43.2, "C66": 45.3, "C15": 1.6, "C25": -1.4, "C35": 0.0, "C46": 0.7}, "density_g_per_cm3": 4.97, "hydrostatic_bulk_modulus_GPa": 73.0, "bulk_modulus_bounds_GPa": [73.0, 73.2], "shear_modulus_bounds_GPa": [44.7, 44.9], "universal_anisotropy_index": 0.03, "bulk_over_shear_modulus": 1.63, "young_moduli_along_x_y_z_GPa": [107, 114, 102], "linear_compressibilities_along_x_y_z_per_TPa": [4.85, 4.05, 4.8], "longitudinal_sound_speed_km_per_s": 5.17, "transverse_sound_speed_km_per_s": 3.0, "mean_sound_speed_km_per_s": 3.33, "debye_temperature_K": 366, "minimum_lattice_thermal_conductivity_W_per_m_K": 0.85}, "structure": {"cell": {"a": 7.084, "b": 4.185, "c": 12.104, "beta": 90.23}, "sites": [["Ca", "2e", 0.0321, 0.25, 0.1222], ["Ca", "2e", 0.1591, 0.25, 0.4183], ["Ca", "2e", 0.5336, 0.25, 0.2084], ["Ag", "2e", 0.1351, 0.25, 0.7071], ["Ag", "2e", 0.5041, 0.25, 0.5882], ["Ag", "2e", 0.6412, 0.25, 0.9583], ["P", "2e", 0.253, 0.25, 0.919], ["P", "2e", 0.7509, 0.25, 0.4134], ["P", "2e", 0.7593, 0.25, 0.7497]], "relaxed_in": "r²SCAN", "starting_structure": "a calculated one from the Alexandria database"}, "ground_state": {"method": "r²SCAN", "program": "dft", "energy_above_hull_meV_per_atom": 7, "magnetic_order": "none"}, "notes_on_the_results": {"notes": ["The remaining notes are on the crystal's structure and ground state.", "The crystal lies 7 meV per atom above another structure of this formula, a measured one (COD 7209300) in space group P-62m.", "In r²SCAN, a gap as narrow as this crystal's is often half the real one, or less."]}, "run_times": {"this_property": ["r²SCAN relaxation in a fixed cell for the elastic constants, 8 runs (18 atoms, 675 k-points): from 51 s to 2.6 min (both of those: 4 steps) on 16 vCPUs (Intel Xeon), summing to 12 min."]}}